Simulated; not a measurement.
{"formula": "C8H11N9O5", "space_group": "P2_1/m", "property": "band gap", "method": {"name": "HSE06, without phonons or spin–orbit coupling, but for the values that name the coupling", "program": "dft", "known_error": ""}, "notes": ["Coordinates of k are in the reciprocal axes of the conventional cell."], "values": {"band_gap_eV": 2.98, "gap_type": "indirect, but nearly direct", "valence_top_at": "zone-boundary point k = (0.5, 0, −0.5)", "conduction_bottom_at": "zone-boundary point k = (0, 0, 0.5)", "least_direct_gap_eV": 3.01, "least_direct_gap_at": "zone-boundary point k = (0, 0, 0.5)", "band_gap_with_spin_orbit_eV": 2.98}, "structure": {"cell": {"a": 8.928, "b": 6.212, "c": 11.542, "beta": 94.45}, "sites": [["C", "2e", 0.0186, 0.25, 0.4208], ["C", "2e", 0.1236, 0.25, 0.21], ["C", "2e", 0.1765, 0.25, 0.095], ["C", "2e", 0.2175, 0.25, 0.3136], ["C", "2e", 0.797, 0.25, 0.4652], ["C", "2e", 0.9679, 0.25, 0.2128], ["C", "4f", 0.4427, 0.0527, 0.8186], ["H", "2e", -0.0118, 0.25, 0.801], ["H", "2e", 0.0065, 0.25, 0.6664], ["H", "2e", 0.2531, 0.25, 0.7977], ["H", "2e", 0.3384, 0.25, 0.3085], ["H", "2e", 0.337, 0.25, 0.9309], ["H", "4f", 0.3806, 0.5853, 0.8469], ["H", "4f", 0.4551, 0.0426, 0.7257], ["H", "4f", 0.4473, 0.5613, 0.1341], ["O", "2e", 0.0613, 0.25, 0.7431], ["O", "2e", 0.3113, 0.25, 0.0765], ["O", "2e", 0.5437, 0.25, 0.4863], ["O", "2e", 0.6987, 0.25, 0.6414], ["O", "2e", 0.8369, 0.25, 0.9317], ["N", "2e", 0.0713, 0.25, 0.0015], ["N", "2e", 0.168, 0.25, 0.4185], ["N", "2e", 0.3581, 0.25, 0.8431], ["N", "2e", 0.6694, 0.25, 0.5361], ["N", "2e", 0.7755, 0.25, 0.3508], ["N", "2e", 0.8665, 0.25, 0.1223], ["N", "2e", 0.9188, 0.25, 0.3223], ["N", "2e", 0.9271, 0.25, 0.0196], ["N", "2e", 0.938, 0.25, 0.5134]], "relaxed_in": "r²SCAN+rVV10", "starting_structure": "a measured one from the Crystallography Open Database"}, "ground_state": {"method": "r²SCAN+rVV10", "program": "dft", "energy_above_hull_meV_per_atom": 374, "band_gap_eV": 2.2, "magnetic_order": "none"}, "notes_on_the_results": {"notes": ["Spin–orbit coupling doesn't change the gap in r²SCAN on this structure, and so is taken not to change HSE06's.", "The remaining notes are on the crystal's structure and ground state.", "Its volume ends 9% smaller than in the measured structure from which it began. The calculation leaves out thermal and zero-point expansion."]}, "run_times": {"this_property": ["HSE06 single point with band energies (66 atoms, 18 k-points, bands at 6 k-points): 66 s on 32 vCPUs (Intel Xeon).", "r²SCAN single point, 2 runs (66 atoms): 15 s (18 k-points) and 23 s (72 k-points) on 16 vCPUs (Intel Xeon).", "r²SCAN single point with band energies, 3 runs (66 atoms, 18 k-points): from 20 s (bands at 9 k-points) to 55 s (bands at 68 k-points) on 16 vCPUs (Intel Xeon), summing to 2.0 min.", "r²SCAN+SOC single point with band energies (66 atoms, 18 k-points, with a search for the band edges over many further k-points): 63 s on 16 vCPUs (Intel Xeon).", "Together these used 94 vCPU-minutes.", "Of these, the runs added for a study of the band edges with spin–orbit coupling (methods run: r²SCAN, r²SCAN+SOC) used 58 vCPU-minutes.", "A calculation may also rest on runs that weren't added for it."]}}